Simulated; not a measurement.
{"film": "amorphous In–Sn–Zn oxide (In:Sn:Zn = 4:1:1)", "defect": "one added H", "series": "Added H atoms in amorphous In–Sn–Zn oxide (In:Sn:Zn = 4:1:1), from site to site", "method": "Plane-wave PAW DFT in our DFT code, at the one k-point (¼, ¼, ¼) and at the film's own fixed lattice. r²SCAN found the structures, with the middle of a smooth cutoff at 330 eV in the searches and then at 540 eV. HSE06, DD-PBE0 and HISS are single points at those structures, at 510 eV. DD-PBE0 has 1/ε∞ = 0.248 of exact exchange, by the film's calculated ε∞, and HISS is a double range-separated hybrid. An even number of electrons was relaxed without spin, and then tested for a lower magnetic state in r²SCAN, but in the hybrids only at saddles with a narrow gap. \"HSE06, relaxed\" is no single point, but has each structure converged again in HSE06. At each charge DFT relaxed starting structures about the site, and for a full shell that stayed there a learned potential proposed more. The lowest form at the site was taken, which needn't be the lowest in the cell. Where hops were searched, it then settled, step by step, into any lower minimum that it reaches with its electrons kept, either over less than 0.2 eV or, if that minimum is no hop away, by a way no higher than its lowest hop. Values are for the settled form unless they say otherwise. H was searched throughout one sphere, of radius 3.5 Å about an O, so its forms lie at different places. At +1 it's a hydroxyl. At −1 it was searched as H⁻ on metal, and separately as a hydroxyl beside two electrons that metals trap within 4.2 Å of the H, and a level takes the lower of those in each method unless it says otherwise. That second search mostly began by drawing two metals together as the O between them made way, or by making room for a lone pair on any Sn, Sb or Ge. It had no learned potential, hops or settling, so how fast its form arises is unknown, and charge 0 wasn't started from it. A formation energy has the Fermi level at the conduction edge, counts O from ½O₂ and H from ½H₂ at rest, and has Kumagai and Oba's correction for a charge's images. A level (q/q′) is the Fermi level at which those charges tie. Levels are counted from the same method's conduction edge in the perfect cell, with its atoms at rest, so a negative one is in the gap and a positive one in the band. That edge is at Γ, from a 2×2×2 mesh. Electrons that spread over more than a quarter of the atoms are the band's, and give no value. Atoms' shares and charges, lengths and harmonic wavenumbers are r²SCAN's. A free energy adds the ideal gas and three modes for each atom that comes or goes, and no other change in the film's vibrations or edges. To see whether the glass itself had relaxed, each full shell's form was undone, with any missing O put back in the best of up to 25 holes. A form one hop away wasn't, and may include such a gain. It's the end of one of the lowest few hops, and others may end lower. A metal counts as bonded to O and to H within 2.65 and 2.45 Å for In, 2.6 and 2.35 Å for Sn and 2.5 and 2.25 Å for Zn. A bond to O is broken or made if it passes that by 0.15 Å on both sides. Coordinates are in Å from the O, the vacant site, the H or the middle of two H.", "film's_making": "The film is modelled by 6 cubic and periodic cells of 150 atoms, with no surface and no hydrogen of their own. They're fully oxidised (In at +3, Sn at +4, Zn at +2), so no cation dopes them, and they have no carriers. A learned potential cooled each from a melt, at 30 K/ps from 1,900 to 700 K, at no pressure. Its cations began mixed at random, and cells so small can't show whether they would separate. r²SCAN relaxed the cells to zero pressure, though a cube keeps a shear stress, mostly of 1 to 2 GPa, and aged them: it put a vacancy (neutral, and +2) or a proton at each O, or a hydride beside each metal atom, relaxed, undid that and relaxed again, and kept forms that were over 0.04 eV lower with no O–O or metal–metal bond. A wider search can still find lower ones. A sputtered or ALD film isn't made so, and its structure may differ.", "known_errors": "A random sample of defects was repeated, across some tens of amorphous oxides of In or Sn with various other cations. At the same structures, 34 r²SCAN levels differed in VASP by 0.03 eV, and 70 formation energies by 0.05 (root mean squares; 2 and 4% of the gap). From each method's conduction edge, 136 levels lay on average 0.53 eV higher in r²SCAN than in the RPA with G₀W₀'s edge, and 0.38 higher in HSE06 (20 and 14% of G₀W₀'s gap). DD-PBE0's and HISS's differed from the RPA's by 2 and 4% of it (root mean squares), though their gaps are 19 and 23% wider. None of those was a one-electron level, or that of a hydroxyl's own search. At 16 sites in ten oxides with other cations than In, Ga and Zn, about 50% more starts were added to r²SCAN's search for a hydroxyl at −1. Fourteen kept their energy within 0.05 eV. One came out 0.09 eV higher, and one 0.74 lower, which lowers its level by about a third of r²SCAN's gap. The following tests are of the same methods in amorphous In–Ga–Zn oxides. At 34 sites r²SCAN's search was repeated with twice the effort and another seed. Of their 60 forms, 49 kept their energy within 0.05 eV. Seven came out lower, by up to 0.4 eV (about 30% of r²SCAN's gap), and four higher, by up to 0.75. Forms in five compositions were relaxed again in cells eight times as large, in r²SCAN at the lower cutoff and with no new search. Some bare vacancies then gave their electrons to the band, and fell by 0.4 to 1.5 eV (30% of r²SCAN's gap or more), so the small cell can hold forms that a film wouldn't. They were all three neutral ones whose filled level lay within 0.3 eV of the conduction edge, three of 13 from there to 0.7, and seven of nine at +1 within 0.6, but none of 13 deeper forms. With electrons kept at the defect, 39 levels moved by 0.05 eV (root mean square; 4% of that gap), and 81 formation energies by 0.06, but 20 others, in which more than five atoms move over 0.5 Å, by 0.18 (15%). Those tests were made before the hydroxyl was searched at −1. With about twice the starts its energy stayed within 0.05 eV at 17 of 24 sites, fell at six, by up to 0.3 eV (about 25% of r²SCAN's gap), and rose at one, by 0.4. A site then also starts from the whole cell's other minima, which lowered about one in eight, by a median of 0.3 eV and up to 1.2. Others may be missed by as much. In cells eight times as large, 20 forms with two electrons trapped beside one H were relaxed again too. Five of the nine whose filled level lay over r²SCAN's conduction edge or within 0.3 eV of it gave them to the band, but none of 11 deeper ones. With their electrons kept, their levels moved by 0.05 eV (root mean square; 3% of r²SCAN's gap). With the hydroxyl, 13 r²SCAN levels differed in VASP by 0.02 eV (2% of the gap), and 11 lay on average 0.57 eV over the RPA's, HSE06's 0.36 over, DD-PBE0's 0.04 under and HISS's 0.06 over (19, 12, 1 and 2% of G₀W₀'s gap). The correction for images puts its whole charge at the H, which by a model of two point charges lowers its level by about 0.02 eV.", "lab_check": "Nothing that this method gives for defects in this film has been checked against measurements. Against six measured amorphous oxides with Sn or Mg, HSE06's gaps were on average 31% too narrow, and HISS's and DD-PBE0's 12 and 15% off (root mean squares). What follows is of the same method in oxides of In, Ga and Zn alone. We found no measured thermodynamic level or formation energy of this defect in an amorphous film, so those and their trends with composition are unchecked. r²SCAN and HSE06 make H a shallow donor in crystalline ZnO, In₂O₃ and β-Ga₂O₃, as H or muonium is observed to be, while DD-PBE0 and HISS put its (+1/−1) level 0.3 eV under β-Ga₂O₃'s conduction edge. In dense amorphous InGaZnO₄ each method makes the lowest H⁺ stabler than the lowest H⁻ up to the conduction edge, in all eight cells, and in HSE06 no neutral atom was stable at any of 58 sites, as measured carriers and muons imply. A hydroxyl beside two trapped electrons, which was searched after that check, is stabler than the cell's lowest H⁺ at the edge in one of them in DD-PBE0 and HISS, and in none in r²SCAN or HSE06. With no bar set, H⁻'s filled level there (at the 50 or so sites where it stood out from the valence band) was on average 27% shallower in HSE06 than a measured state that grows with H but may be OH's, and 3 to 6% deeper in HISS and DD-PBE0. Five of hydrogen's harmonic wavenumbers in crystalline ZnO and In₂O₃ were 5.3% from measured ones in r²SCAN (root mean square, with the stretches' anharmonicity taken out), which just misses our bar of 5%. HSE06's gap of amorphous InGaZnO₄ is 21% under measured ones, and DD-PBE0's and HISS's are 8 to 9% over.", "cell": {"atoms": "In40 Sn10 Zn10 O90", "side_Å": 12.52, "film's_density_g/cm³": 6.72}, "site": "cell 1, site 100, an O that was chosen at random, apart from its cell's others", "cell's_gap_eV": {"r²SCAN": 0.85, "HSE06": 1.87, "DD-PBE0": 2.54, "HISS": 2.76, "HSE06, relaxed": 1.97}, "calculated_static_permittivity_in_the_correction": 15.4, "charges": [{"charge": "+1", "starting_structures": "56, of which 12 went to another place or bonding", "hydrogen_is": "a hydroxyl", "hydrogen": [{"nearest_O_Å": 0.979, "next_O_Å": 1.92, "between_those_O_Å": 2.85, "nearest_O's_metals": "Zn at 2.05 Å (5 O), In at 2.22 Å (6 O), In at 2.23 Å (6 O)", "Bader_charge_e": 0.61}], "from_the_chosen_site_Å": 3.26, "film's_change": {"furthest_move": "In by 1.67 Å", "move_over_0.5_Å": "1 In, 1 Zn and 1 O", "bonds_broken": "2 In–O and 1 Zn–O", "bonds_made": "3 In–O and 1 Zn–O"}, "atoms_within_3.5_Å_xyz": "H 0.00 0.00 0.00; O -0.29 0.88 0.32; O 1.04 -1.61 -0.12; O -2.01 -1.21 0.71; Zn 0.91 2.30 -0.55; O 1.62 0.85 -1.80; In 0.31 0.99 2.47; In -2.49 1.01 0.56; Zn 1.66 -1.14 -1.91; In -0.96 -2.58 -0.55; In 2.63 -0.98 1.14; O -0.19 -1.09 2.97; O -1.28 0.27 -2.93; O 1.38 2.60 1.47; O 0.01 -2.32 -2.49", "H's_wavenumbers_cm⁻¹": [3463, 941, 883], "formation_energy_eV": {"r²SCAN": -1.4, "HSE06": -1.15, "DD-PBE0": -0.86, "HISS": -0.63, "HSE06, relaxed": -1.11}, "of_which_the_images'_correction_in_r²SCAN_eV": 0.07, "to_add_for_a_free_energy_eV": {"for its H, against 0.05 bar of H₂": {"100 °C": 0.44}}}, {"charge": "0", "searched_without": "any start from the hydroxyl beside trapped electrons, which with one electron may be a form too, and the lowest", "starting_structures": "2, of which 2 gave electrons to the conduction band", "no_form": "r²SCAN found none here, and the hybrids weren't tried."}, {"charge": "−1", "searched_as": "H⁻ on metal", "starting_structures": "45, of which 21 gave electrons to the conduction band and 3 went to another place or bonding", "hydrogen_is": "H on metal", "hydrogen": [{"nearest_O_Å": 2.264, "its_metals": "In at 1.77 Å (5 O), In at 1.79 Å (5 O)", "Bader_charge_e": -0.43}], "from_the_chosen_site_Å": 2.16, "film's_change": {"furthest_move": "O by 1.11 Å", "move_over_0.5_Å": "3 O and 1 Zn", "bonds_broken": "1 In–O and 2 Zn–O", "bonds_made": "3 In–O and 1 Zn–O"}, "atoms_within_3.5_Å_xyz": "H 0.00 0.00 0.00; In 1.13 -1.36 -0.09; In -1.41 0.65 0.90; O -0.04 2.26 0.11; O 2.37 0.28 -0.68; O -2.02 0.68 -1.29; O -1.55 -1.47 1.51; O -0.26 -2.07 -1.60; Zn -0.51 1.82 -1.85; O 1.36 -1.18 2.00; Sn 2.11 2.15 -0.03; O 0.37 0.43 -3.07; O -1.02 0.74 3.02; In -2.09 -1.32 -2.23; Zn 1.06 -1.46 -2.92", "H's_wavenumbers_cm⁻¹": [2046, 927, 540], "highest_filled_Kohn–Sham_level_with_over_8%_on_H,_where_near_or_over_the_valence_edge_eV": {"r²SCAN": -0.56, "HSE06": -1.33, "DD-PBE0": -1.99, "HISS": -2.09, "HSE06, relaxed": -1.41}, "formation_energy_eV": {"r²SCAN": 1.95, "HSE06": 1.88, "DD-PBE0": 1.58, "HISS": 1.5, "HSE06, relaxed": 1.84}, "of_which_the_images'_correction_in_r²SCAN_eV": 0.08, "to_add_for_a_free_energy_eV": {"for its H, against 0.05 bar of H₂": {"100 °C": 0.33}}}, {"charge": "−1", "searched_as": "a hydroxyl beside two trapped electrons", "starting_structures": "124, of which 82 gave electrons to the conduction band, 9 went to another place or bonding and 4 trapped their charge elsewhere in the film", "hydrogen_is": "a hydroxyl", "hydrogen": [{"nearest_O_Å": 1.036, "next_O_Å": 1.57, "between_those_O_Å": 2.6, "nearest_O's_metals": "Sn at 2.08 Å (6 O), In at 2.20 Å (3 O)", "Bader_charge_e": 0.62}], "trapped_electrons": {"of_the_highest_filled_level": "In with 3 O has 25% (and gains 0.83 e), In with 4 O has 7% (and gains 0.15 e)", "closest_of_those_metals": "In–In at 2.80 Å, against 3.20 in the perfect film"}, "from_the_chosen_site_Å": 2.78, "film's_change": {"furthest_move": "In by 2.17 Å", "move_over_0.5_Å": "1 In and 1 Zn", "bonds_broken": "4 In–O and 1 Zn–O", "bonds_made": "1 In–O and 2 Zn–O"}, "atoms_within_3.5_Å_xyz": "H 0.00 0.00 0.00; O 0.58 0.29 -0.81; O -0.72 -0.23 1.38; In 1.93 -1.43 -0.57; Sn 0.68 2.34 -0.45; In -2.55 0.58 0.55; O -1.44 2.28 -0.27; O 1.31 2.03 1.46; In 0.68 0.40 2.82; O -1.64 -1.85 -1.89; Zn -0.29 -1.18 -3.03; O 1.01 -2.56 -2.09", "H's_wavenumbers_cm⁻¹": [2390, 1372, 1045], "trapped_electrons'_Kohn–Sham_level_eV": {"r²SCAN": -0.07, "HSE06": -0.58, "DD-PBE0": -1.22, "HISS": -1.09, "HSE06, relaxed": -0.64}, "formation_energy_eV": {"r²SCAN": 0.97, "HSE06": 0.74, "DD-PBE0": 0.45, "HISS": 0.46, "HSE06, relaxed": 0.69}, "of_which_the_images'_correction_in_r²SCAN_eV": 0.09, "to_add_for_a_free_energy_eV": {"for its H, against 0.05 bar of H₂": {"100 °C": 0.42}}, "relaxed_at_+1,_in_r²SCAN_at_the_lower_cutoff": {"over_the_form_given_at_+1_eV": 0.68, "film's_furthest_atom_from_its_first_place_Å": 1.75}}], "level_(+1/−1)_from_the_conduction_edge_eV": {"r²SCAN": 1.18, "HSE06": 0.94, "DD-PBE0": 0.65, "HISS": 0.54, "HSE06, relaxed": 0.9}, "that_level_with_each_form_at_−1_eV": {"searched as H⁻ on metal": {"r²SCAN": 1.67, "HSE06": 1.51, "DD-PBE0": 1.22, "HISS": 1.06, "HSE06, relaxed": 1.48}, "searched as a hydroxyl beside two trapped electrons": {"r²SCAN": 1.18, "HSE06": 0.94, "DD-PBE0": 0.65, "HISS": 0.54, "HSE06, relaxed": 0.9}}, "stable_charge_at_the_conduction_edge,_before_any_hop": {"r²SCAN": "+1", "HSE06": "+1", "DD-PBE0": "+1", "HISS": "+1", "HSE06, relaxed": "+1"}, "those_methods_agree_on_it": true, "notes": ["At charge +1, the film doesn't go back once the defect is undone, but in r²SCAN stays 0.50 eV over where it began.", "In the first form at −1, the film doesn't go back once the defect is undone, but in r²SCAN stays 0.06 eV over where it began.", "In the second form at −1, in r²SCAN, the highest filled level lies over the conduction edge or within 0.3 eV of it, so in a larger cell the band may take its electrons.", "In the second form at −1, the film doesn't go back once the defect is undone, but in r²SCAN stays 0.81 eV over where it began."], "note_on_the_runs": "A run of rough relaxations has up to four, with the time of all and the steps of the longest.", "run_times": ["rough r²SCAN relaxations of a search, in our DFT code, 65 runs (150 to 151 atoms): 56 to 1,229 s each on 4 vCPUs (AMD EPYC, Intel Xeon).", "relaxations with a learned potential, and not DFT, 2 runs (151 atoms): 5 to 6 s each on one shared H100.", "r²SCAN relaxation and single point, in our DFT code, 7 runs (150 to 151 atoms): 134 to 544 s each on 8 vCPUs (AMD EPYC, Intel Xeon).", "single points in HSE06, DD-PBE0, HISS, with the search for lower states, in our DFT code, 4 runs (150 to 151 atoms): 37 to 65 s each on one H100.", "HSE06 relaxation and single point, in our DFT code, 4 runs (150 to 151 atoms): 21 to 31 s each on one H100.", "r²SCAN force constants by finite differences, in our DFT code, 3 runs (151 atoms): 332 to 659 s each on 8 vCPUs (AMD EPYC, Intel Xeon).", "the molecule H₂ in each method, in our DFT code (2 atoms): 56 s on one H200.", "single points in r²SCAN, HSE06, DD-PBE0, HISS, with the search for lower states, in our DFT code (150 atoms): 110 s on one H100.", "single points in HSE06, with the search for lower states, in our DFT code (150 atoms): 36 s on one H100."]}